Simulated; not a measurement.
{"formula": "ZrSeS", "space_group": "P3m1", "property": "relaxed structure and ground state", "method": {"name": "BEEF-vdW", "program": "VASP 6.6.1", "in_general": "The crystal is relaxed with density functional theory in VASP, a plane-wave PAW code, using BEEF-vdW, a nonlocal van der Waals functional that was trained on molecules, solids and surfaces, with spin. DFT starts from a learned potential's guess (PET-MAD or PET-OMat) where that lies near the starting structure, and from the starting structure too where the guess goes far. A few collinear magnetic orders are tried wherever a moment survives, and the relaxation keeps the starting symmetry unless such an order lowers it. All this is at 0 K, for perfectly ordered crystals, without zero-point energy, spin–orbit coupling or a Hubbard U. VASP gives the energies, forces and stresses, and our own optimiser moves the atoms and the cell, with the stress corrected for the finite cutoff.", "caveats": ["Real crystals have S and Se mixed at random. This is an ordered model, with S on one side of each layer and Se on the other."]}, "values": {"volume_Å3_per_atom": 26.4, "density_g_per_cm3": 4.24, "formation_energy_eV_per_atom": -1.46, "band_gap_eV": 0.73, "least_direct_gap_eV": 1.29, "magnetic_order": "none"}, "structure": {"cell": {"a": 3.754, "c": 6.489}, "sites": [["Zr", "1a", 0, 0, 0], ["Se", "1b", "1/3", "2/3", 0.2534], ["S", "1c", "2/3", "1/3", 0.7863]], "relaxed_in": "BEEF-vdW", "starting_structure": "a calculated one from the Materials Project", "before_relaxation": {"space_group": "P3m1", "cell": {"a": 3.75, "c": 6.235}, "sites": [["Zr", "1a", 0, 0, 0], ["Se", "1b", "1/3", "2/3", 0.2591], ["S", "1c", "2/3", "1/3", 0.7784]]}}, "notes_on_the_results": {"notes": ["Relaxed ZrSeS: space group P3m1, 3 atoms in the primitive cell, 26.40 Å³ per atom, 4.24 g/cm³", "Neighbours: Zr has 3 S at 2.57 Å and 3 Se at 2.72 Å [ZrS₃Se₃ octahedron, angles 87 to 94°]. Se has 3 Zr at 2.72 Å. S has 3 Zr at 2.57 Å. The shortest Zr–Zr distance is 3.75 Å.", "The strongest bonds, judged by their lengths, form layers, and the shortest contact between those is Se–S at 4.08 Å.", "Formation energy: −1.460 eV per atom, from hcp Zr (space group P6_3/mmc), trigonal Se (space group P3_121) and orthorhombic S₈ (space group Fddd).", "Magnetism: no moments survive from a start with parallel spins.", "Band gap (BEEF-vdW): 0.73 eV, indirect, from Γ to L. The least direct gap is 1.29 eV, at Γ."]}, "run_times": {"this_calculation": ["VASP, BEEF-vdW single point, 2 runs (3 atoms): 14 s (75 k-points, spin-polarised, light settings) and 23 s (288 k-points) on 16 vCPUs.", "The learned potential PET-OMat, finite-difference Hessian to precondition DFT's relaxation, 2 runs (3 atoms): 7 to 9 s each on 4 vCPUs (AMD EPYC).", "VASP, BEEF-vdW relaxation, 2 runs (3 atoms): 57 s (144 k-points, 5 steps) and 60 s (288 k-points, 3 steps) on 16 vCPUs.", "VASP, BEEF-vdW single point with band energies (3 atoms, 288 k-points, bands at 211 k-points): 46 s on 16 vCPUs (AMD EPYC).", "Together these used 54 vCPU-minutes."]}}